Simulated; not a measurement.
{"formula": "NbFeB", "space_group": "P-62m", "property": "magnetic moments under pressure", "method": {"name": "r²SCAN, from cells of slightly less and more volume with the shape and atoms relaxed, at 0 K", "program": "dft", "known_error": "In our tests of r²SCAN on three strongly magnetic metals, the net moment's fall with pressure was within 12% of the measured one in two of them, but three times too small in YFe₂, and in 29 crystals whose d ln m/d ln V was 1 or more, another meta-GGA found no magnetic order in half, and typically differed by a factor of two in the rest."}, "notes": ["The remaining notes are on the crystal's structure and ground state.", "A real form can lie above another if it is made at high pressure or temperature. DFT can also misrank two forms, as r²SCAN puts rutile above anatase, and hcp Co above bcc.", "r²SCAN puts the magnetic metals Cr, Fe and Co too low in energy beside many of their compounds, so one that has been made can seem unstable, most of all where that element is among its competing phases.", "r²SCAN can give a metal moments that are too large, or that the real one lacks, and can choose the wrong order."], "caution": "The crystal's structure or ground state is in some doubt; see the notes after the results.", "structure": {"cell": {"a": 6.036, "c": 3.172}, "sites": [["Nb", "3f", 0.4094, 0, 0], ["Fe", "3g", 0.7569, 0, 0.5], ["B", "1a", 0, 0, 0], ["B", "2d", "1/3", "2/3", 0.5]], "relaxed_in": "r²SCAN", "starting_structure": "a calculated one from the Materials Project"}, "values": {"log_moment_slope_with_log_volume": 3.28, "hydrostatic_bulk_modulus_GPa": 236}, "ground_state": {"method": "r²SCAN", "program": "dft", "energy_above_hull_meV_per_atom": 62, "magnetic_order": "ferrimagnetic"}, "notes_on_the_results": {"notes": ["With 2% less and more volume (steps of 0.02 in ln V), and the shape and atoms relaxed, in the same magnetic order, the pressure changes by +4.95 and −4.49 GPa, which is a bulk modulus of 236 GPa. Each 1% of volume changes a by 0.36% and c by 0.28%.", "The integral of the spin density's size, which is 0.64 μB per atom, changes by −6.48% when squeezed and by +6.64% when stretched, so d ln m/d ln V is 3.28. The net moment changes by −0.026 and +0.026 μB per formula unit.", "The remaining notes are on the crystal's structure and ground state.", "Another structure of this formula, one built by analogy in space group Cmcm, lies 9 meV per atom below the crystal.", "A non-collinear magnetic order, of which none was calculated, is likely to be lower.", "In its magnetic order, a distortion shifts atoms by up to 0.01 Å, which is averaged out in the structure that is given."]}, "run_times": {"this_property": ["r²SCAN relaxation in a fixed cell, 6 runs (9 atoms, 864 k-points, spin-polarised): from 23 s (2 steps) to 95 s (5 steps) on 16 vCPUs (AMD EPYC), summing to 4.5 min."]}}